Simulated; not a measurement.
{"formula": "Ag3ZrBr8", "space_group": "R-3m", "property": "magnetic ground state among collinear orders", "method": {"name": "r²SCAN+rVV10", "program": "dft", "known_error": "On oxides and halides that come out as metals without a U in our tests, it told rightly whether a magnet has a net moment or is an antiferromagnet in 25 of 44, and gave moments to 32 of 38 that have no magnetic order. Its competing phases and elements may have used any of our builds. Put on one zero, their energies agreed within 0.13 meV per atom in nine of ten, but about one magnetic run in fifty ended in another state."}, "notes": ["The moments are spins alone, and a site's is that within a sphere whose radius is about 0.4 of its atom's shortest bond.", "A label such as Br1 counts that element's sites, in the structure's order.", "Without a U, r²SCAN+rVV10 can turn an insulating oxide or halide with moments into a metal.", "r²SCAN+rVV10 can give a metal moments that are too large, or that the real one lacks, and can choose the wrong order."], "caution": "Some of these results are doubtful; see the notes after them.", "values": {"magnetic_order": "ferromagnetic", "kind_of_order_is_decided_in_this_method": false, "net_moment_μB_per_formula_unit": 1.0, "magnetisation_T": 0.034, "site_moments_μB": {"Ag": 0.12, "Br1": 0.15, "Br2": 0.04}, "spin_polarisation_at_fermi_level_percent": -72, "whole_band_gap_of_the_insulating_spin_eV": 2.15, "list_of_orders": [{"order": "parallel spins", "energy_meV_per_magnetic_atom": 0}, {"order": "no moments", "energy_meV_per_magnetic_atom": 6.4}]}, "structure": {"cell": {"a": 8.055, "c": 18.185}, "sites": [["Ag", "9d", 0.5, 0, 0.5], ["Zr", "3b", 0, 0, 0.5], ["Br", "6c", 0, 0, 0.2377], ["Br", "18h", 0.1516, 0.8484, 0.5873]], "relaxed_in": "r²SCAN+rVV10", "starting_structure": "a calculated one from the Alexandria database"}, "ground_state": {"method": "r²SCAN+rVV10", "program": "dft", "energy_above_hull_meV_per_atom": 27}, "notes_on_the_results": {"notes": ["By their coarse meshes of k-points, the list's energies can be several meV off.", "The polarisation is averaged over about 0.1 eV, and is negative since it favours the minority spin.", "The magnetic order is undecided, since a rougher run with opposed spins, which are slight within the atomic spheres, ended near or below parallel spins and wasn't followed up. The values are for the lowest of the other states.", "No state is clearly lower than this one, of those found from seven collinear starts. The list's distances and energies, per Ag, are from rougher runs with fewer k-points, on the structure relaxed from parallel spins. With the two compared states relaxed and with the full k-points, the best other state lies 8.4 meV per Ag higher. One rougher run, whose opposed spins are slight within the atomic spheres, ended 3.4 meV per Ag above parallel spins, and isn't counted among the other states. So parallel spins may lead by less or not at all.", "The ground state's Fermi level lies about 0.2 eV below a gap of about 1.9 eV, with 1 hole between them for every 12 atoms. It is a half-metal, with its gap in the majority spin. The polarisation's average reaches an edge of that gap, so the polarisation isn't a half-metal's 100% in the other spin, and the crystal may only be near one."]}}